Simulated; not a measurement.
{"formula": "HfMo2O8", "space_group": "P-31c", "property": "lattice thermal conductivity", "of": {"temperature_K": 300}, "method": {"name": "harmonic phonons by finite displacements in r²SCAN+rVV10", "program": "Our DFT code for the forces and phonopy 4.13 for the interpolation, with our own scripts for the force constants and sums", "known_error": "In our tests of r²SCAN, 11 of 136 crystals with a measured structure had an imaginary mode, and in 7 crystals whose lowest mode was at 20i to 73i cm⁻¹, VASP's lay within 9 cm⁻¹ of it."}, "notes": ["The values leave out spin–orbit coupling.", "The remaining notes are on the crystal's structure and ground state.", "A real form can lie above another if it is made at high pressure or temperature. DFT can also misrank two forms, as r²SCAN puts rutile above anatase, and hcp Co above bcc.", "In a wide-gap oxide of Ti, V, Nb, Ta, Mo or W, the gap in r²SCAN+rVV10 is typically 0 to 15% below the measured edge of absorption, by our tests."], "caution": "Some of these results are doubtful; see the notes after them.", "values": {"conductivity_W_per_m_K": null}, "structure": {"cell": {"a": 10.069, "c": 11.401}, "sites": [["Hf", "2b", 0, 0, 0], ["Hf", "4f", "1/3", "2/3", 0.0296], ["Mo", "12i", 0.0166, 0.3429, 0.6529], ["O", "12i", 0.0052, 0.1693, 0.1047], ["O", "12i", 0.0514, 0.3643, 0.8001], ["O", "12i", 0.1634, 0.4966, 0.1307], ["O", "12i", 0.1618, 0.5008, 0.5721]], "relaxed_in": "r²SCAN+rVV10", "starting_structure": "a calculated one from the Materials Project"}, "ground_state": {"method": "r²SCAN+rVV10", "program": "our DFT code", "energy_above_hull_meV_per_atom": 22, "magnetic_order": "none"}, "notes_on_the_results": {"notes": ["No conductivity was calculated, since the Boltzmann equation needs every phonon to be real.", "There are imaginary modes at 1 of the 4 wavevectors that were calculated. The lowest calculated mode is 18i cm⁻¹ at Γ. It has 45% of its kinetic energy on O, 41% on Hf and 14% on Mo. O moves furthest. So the crystal would probably distort at 0 K, unless zero-point motion prevents it. Heat can make such a structure stable, which harmonic phonons can't show.", "The remaining notes are on the crystal's structure and ground state.", "The crystal lies 22 meV per atom above another structure of this formula, one from the Materials Project in space group C2/c."]}, "run_times": {"this_property": ["Our DFT code, r²SCAN+rVV10 single point, 153 runs: from 34 s (66 atoms, 24 k-points) to 5.8 min (132 atoms, 12 k-points) on 16 vCPUs, summing to 4.6 h.", "Our DFT code, r²SCAN DFPT permittivity and Born charges with their ground state (66 atoms, 12 k-points, further k-points of its own for the field's response): 2.4 min on 16 vCPUs (AMD EPYC).", "phonopy, phonon spectrum and thermal properties from given force constants (66 atoms): 52 s on 4 vCPUs (Intel Xeon).", "phonopy, phonon density of states from given force constants (66 atoms): 6 s on 4 vCPUs (Intel Xeon).", "Together these used 74 vCPU-hours."]}}